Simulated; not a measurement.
{"formula": "IrAs3", "space_group": "Im-3", "property": "the elastic constants, and the bulk, shear and Young's moduli, in a hybrid", "method": {"name": "small strains in a hybrid, starting from the crystal as relaxed in HSEsol", "program": "dft", "run_in": "HSEsol", "as_run": ["The DFT code strained the relaxed crystal in HSEsol. Its stresses are corrected for a coarse k-mesh by runs of r²SCAN."], "in_general": "The crystal is strained slightly along each independent direction, in the hybrid that relaxed it and its own magnetic order. Each cell's atoms are relaxed on a coarse k-mesh, and r²SCAN's change of stress on a fine one corrects for that, except in a magnetic or correlated insulator, or where a strain nearly closes r²SCAN's gap. The moduli are Hill's means at 0 K. The DFT code relaxes the crystal and each strained cell's atoms, and gives the stresses. Our own scripts combine them and fit the constants.", "caveats": ["Those differ slightly, which adds to the error of any difference between the runs, and can by itself fail a check."]}, "notes": ["The DFT code strained the relaxed crystal in HSEsol. Its stresses are corrected for a coarse k-mesh by runs of r²SCAN."], "structure": {"cell": {"a": 8.421}, "sites": [["Ir", "8c", 0.25, 0.25, 0.25], ["As", "24g", 0, 0.1452, 0.3487]], "relaxed_in": "HSEsol", "starting_structure": "a measured one from the Crystallography Open Database"}, "values": {"bulk_modulus_in_GPa": 161, "shear_modulus_in_GPa": 105, "Young's_modulus_in_GPa": 259}, "notes_on_the_results": {"notes": ["Elastic constants in GPa (atoms relaxed under strains of about 1%): C₁₁ = 313, C₁₂ = 85.1, C₄₄ = 99.6.", "A polycrystal, by Hill's mean: bulk modulus 161 GPa, shear modulus 105 GPa, Young's modulus 259 GPa, Poisson's ratio 0.23.", "Held at the hybrid's lattice and not its own, and with its atoms relaxed, r²SCAN gives a bulk modulus of 168 GPa and a shear modulus of 102 GPa."]}, "run_times": {"this_calculation": ["r²SCAN relaxation in a fixed cell for the elastic constants, 3 runs (16 atoms, 8×8×8 k-mesh): from 16 s (3 steps) to 1.9 min (5 steps) on 16 vCPUs (AMD EPYC), summing to 3.7 min.", "HSEsol relaxation in a fixed cell for the elastic constants, 2 runs (16 atoms, 2×2×2 k-mesh, 4 steps): 2.0 to 2.1 min each on 16 vCPUs (Intel Xeon).", "r²SCAN single point for the elastic constants, 2 runs (16 atoms, 2×2×2 k-mesh): 9 s each on 4 vCPUs (Intel Xeon).", "r²SCAN single point for the elastic constants, 2 runs (16 atoms, 8×8×8 k-mesh): 52 s each on 16 vCPUs (Intel Xeon).", "Together these used 2.6 vCPU-hours."]}}